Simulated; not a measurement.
{"formula": "In2TeO6", "space_group": "P321", "property": "point defect", "of": {"defect": "interstitial H"}, "method": {"name": "DD-RSH-CAM supercell at one k-point, with the atoms held where r²SCAN left them after a search in PBEsol, and corrected for its size", "program": "VASP 6.6.1, with our DFT code for the band gap and the permittivities, and pydefect 0.10.1 for the correction", "known_error": "Hydrogen's levels were 0.13 eV from measured ones on average in eight semiconductors, though in wide gaps it came out deep where a shallow state is also seen."}, "notes": ["Charges from +1 to −1 were calculated, in a supercell of 81 atoms whose images lie 10.2 Å apart. There, at one mean-value k-point, away from Γ, VASP relaxed ten defect structures with PBEsol, and then, with r²SCAN, the best at each charge that the defect held. A relaxation stops, often at its first step in the second functional, once it is predicted to gain under 4 meV more in the first or 8 meV in the second, and that gain is counted. One that runs out of steps may have up to 50 meV left. The size correction (after Kumagai and Oba) uses a static permittivity of 11.3 to 11.7 by axis.", "Only its likeliest places were calculated, so a lower one may have been missed. Only the nearest neighbours are listed, so longer bonds may be left out.", "The remaining notes are on the crystal's structure and ground state.", "The gap of an oxide of Zn, Cd, In or tetravalent Sn in r²SCAN is often half the real one."], "caution": "Some of these results are doubtful; see the notes after them.", "values": {"host_band_gap_eV": 4.43, "stable_charges": [1, 0], "transition_levels": [{"charges": "+1/0", "above_valence_band_eV": 4.4, "below_conduction_band_eV": 0.03, "kind": "shallow donor"}]}, "structure": {"cell": {"a": 8.923, "c": 4.845}, "sites": [["In", "3e", 0.3698, 0, 0], ["In", "3f", 0.7065, 0, 0.5], ["Te", "1a", 0, 0, 0], ["Te", "2d", "1/3", "2/3", 0.4913], ["O", "6g", 0.0864, 0.2059, 0.2194], ["O", "6g", 0.1285, 0.5887, 0.2677], ["O", "6g", 0.2206, 0.46, 0.7148]], "relaxed_in": "r²SCAN", "starting_structure": "a calculated one from the Materials Project"}, "ground_state": {"method": "r²SCAN", "program": "our DFT code", "energy_above_hull_meV_per_atom": 0, "magnetic_order": "none"}, "notes_on_the_results": {"notes": ["VASP then ran DD-RSH-CAM on two of the defect's structures and on the perfect cell, with the atoms held. Those are the states that were stable in r²SCAN or might become so, and the hybrid hasn't tested any other charge. The valence-band top is the perfect cell's highest level, moved by r²SCAN's step from its k-point to the true top, and the gap of 4.4 eV is DD-RSH-CAM's by our DFT code. These values leave out spin–orbit coupling, which hardly changes the ground state's gap. DD-RSH-CAM's share of exact exchange falls from 100% at short range to 25% at long range, which is the inverse of the crystal's electronic permittivity, and is half way between at 0.3 Å.", "As the Fermi level rises through the gap, the defect's charge goes from +1 to 0. (+1/0) is shallow: no deeper state of its electron was found, and a hydrogen-like model with a calculated band mass of 0.24 free-electron masses binds it by roughly 0.025 eV. No negative state was found to be stable in the gap.", "Counting from the valence-band top, the study from r²SCAN's energies, in HSE06's gap of 3.1 eV, has (+1/0) shallow, about 0.025 eV from the conduction-band bottom by a hydrogen-like model.", "At a charge of +1, it has 1 O at 1.03 Å.", "In DD-RSH-CAM some of the charge is in a band at a charge of 0, so that state is left out.", "These further numbers aren't settled. A state at a charge of 0 isn't counted, since some of the charge is in a band. If it is counted, then by DD-RSH-CAM's own states, at +1 and 0, (+1/0) lies 0.41 eV inside the conduction band. The energy of so spread an electron depends on the cell. At its one k-point, the perfect crystal's lowest empty level lies 0.88 eV above the conduction-band bottom, and the electron gains up to 0.44 eV by exchange with itself.", "A shallow level's depth isn't the hybrid's own, since the model takes its mass and permittivity from the study in r²SCAN. In our tests on nine oxides of Zn, Cd or main-group metals, DD-RSH-CAM's gap was always wider than the measured one, by 0.7 eV on average. So this gap may be too wide, and levels may lie nearer one edge or both than is given.", "The remaining notes are on the crystal's structure and ground state.", "An estimate puts this formula's other structure higher. It rests on a stored DFT result in our DFT code's r²SCAN+rVV10, shifted by a fit to the scale of our DFT code's r²SCAN. Only the shift depends on a structure that a learned potential relaxed."]}, "run_times": {"this_property": ["Our DFT code, r²SCAN DFPT permittivity and Born charges with their ground state (27 atoms, 45 k-points, further k-points of its own for the field's response): 1.7 min on 16 vCPUs (AMD EPYC).", "Our DFT code, RPA@r²SCAN dielectric matrix at one q-point with its ground state (27 atoms, 2 k-points, 1,394 empty bands, 150 eV screening cutoff): 32 s on 16 vCPUs (AMD EPYC).", "Our DFT code, DD-RSH-CAM single point (27 atoms, 36 k-points): 76 s on 16 vCPUs (AMD EPYC).", "Our DFT code, DD-RSH-CAM's screened stand-in single point with band energies (27 atoms, 36 k-points, bands at 1 k-point): 93 s on 16 vCPUs (AMD EPYC).", "Our DFT code, r²SCAN single point (27 atoms, 36 k-points): 20 s on 4 vCPUs (Intel Xeon 6975P-C).", "Our DFT code, HSE06 single point with band energies (27 atoms, 36 k-points, bands at 1 k-point): 66 s on 16 vCPUs (AMD EPYC).", "Our DFT code, r²SCAN single point with band energies (27 atoms, 72 k-points, bands at 4 k-points): 27 s on 4 vCPUs (Intel Xeon 6975P-C).", "Our DFT code, r²SCAN DFPT Γ-point phonons, permittivity and Born charges with their ground state (27 atoms, 45 k-points, further k-points of its own for the field's response): 2.2 min on 16 vCPUs (AMD EPYC).", "pydefect, finite-size charge corrections, 14 runs: 2 to 4 s each on 4 vCPUs, summing to 36 s.", "Its runs, timed or not, include those on the perfect crystal, and the semilocal search for the defect's structures."]}}